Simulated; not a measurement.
{"formula": "Ta2FeGa3", "space_group": "P6_3/mmc", "property": "Bader charges", "method": {"name": "r²SCAN, with Bader's analysis of the density", "program": "our DFT code", "known_error": "In our tests on over 100 crystals, our DFT code's and VASP's mean charges of an element differed by 0.01 e in the median, and by about 0.3 e at most, in perchlorates, where our DFT code's match a calculation with all the electrons."}, "notes": ["A Bader charge is not an oxidation state: in a salt it's usually smaller, and in an alloy it also counts how the atoms share the space.", "Our own script averages the atoms' charges, and gives any maximum of the density on a bond between two like atoms of a non-metal or metalloid to those atoms.", "Electrons between the atoms, as in an electride, count as an atom's unless the density has a maximum there.", "The values leave out spin–orbit coupling.", "The remaining notes are on the crystal's structure and ground state.", "r²SCAN can give a metal moments that are too large, or that the real one lacks, and can choose the wrong order."], "structure": {"cell": {"a": 5.025, "c": 8.014}, "sites": [["Ta", "4f", "1/3", "2/3", 0.0643], ["Fe", "2a", 0, 0, 0], ["Ga", "6h", 0.8314, 0.6628, 0.25]], "relaxed_in": "r²SCAN", "starting_structure": "a calculated one from the Alexandria database"}, "values": {"mean_charges_e": {"Ta": 0.7, "Fe": -0.32, "Ga": -0.36}, "mean_basin_volumes_Å3": {"Ta": 16.4, "Fe": 12.9, "Ga": 14.0}}, "ground_state": {"method": "r²SCAN", "program": "our DFT code", "energy_above_hull_meV_per_atom": 0, "magnetic_order": "antiferromagnetic"}, "run_times": {"this_property": ["Our DFT code, r²SCAN single point with Bader charges (12 atoms, 600 k-points, spin-polarised): 19 s on 16 vCPUs (AMD EPYC)."]}}